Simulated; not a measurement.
{"formula": "In2SiF6", "space_group": "P-3m1", "property": "orbital make-up of the electronic states", "method": {"name": "r²SCAN, with Löwdin's projections of the states", "program": "our DFT code", "known_error": "In our tests on 61 crystals, our DFT code and VASP agreed within 0.05 eV on a centre and 1 point on a share nine times in ten, but another choice of orbitals often changes a share by 10 to 60% of itself, and typically moves a centre by 0.1 eV, or by 0.3 for an early metal's d and 0.7 for a metal's p."}, "notes": ["Our DFT code projects the states on free atoms' orbitals, made orthogonal by Löwdin's method, and our own script averages over energy, so counts and shares are approximate.", "A shell's centre is the mean energy of the middle 80% of its filled states, over all its element's atoms, and its marks are the means around their 10% and 90% points. Its count includes its share of the bonds, so a formally empty shell has one too.", "What a shell has below the lowest energy that is counted, as in the 2s bands of N, O and F, is left out, so its count can be short.", "Energies are from the valence-band top, and states are counted down to −12 eV, or −17 for In 5s. A shell may have gaps between its marks, so its centre is a mean and needn't be a level. Weight in a distant band can pull a mark far out, and the centre too.", "The shares of the highest filled and the lowest empty state are means over any states that are degenerate with them. Those within 0.3 eV can differ, since a flatter band nearby can outweigh that state.", "The rest of the states lies in shells that aren't named, such as most elements' outer s, or in no orbital, as between the atoms.", "These states are calculated without spin–orbit coupling, which would split In 5p.", "The remaining notes are on the crystal's structure and ground state.", "The gap of a halide in r²SCAN is typically 25 to 35% too narrow, by our tests."], "caution": "The crystal's structure or ground state is in some doubt; see the notes after the results.", "structure": {"cell": {"a": 5.684, "c": 4.976}, "sites": [["In", "2d", "1/3", "2/3", 0.2963], ["Si", "1a", 0, 0, 0], ["F", "6i", 0.1419, 0.8581, 0.8057]], "relaxed_in": "r²SCAN", "starting_structure": "a calculated one from the Alexandria database"}, "values": {"filled_shells": {"In 5s": {"electrons_per_atom": 1.8, "centre_eV": -0.82, "lower_mark_eV": -4.7, "upper_mark_eV": -0.1}, "In 5p": {"electrons_per_atom": 0.4, "centre_eV": -3.88, "lower_mark_eV": -5.9, "upper_mark_eV": -0.5}, "Si 3p": {"electrons_per_atom": 0.7, "centre_eV": -6.22, "lower_mark_eV": -6.4, "upper_mark_eV": -5.5}, "F 2p": {"electrons_per_atom": 5.6, "centre_eV": -4.16, "lower_mark_eV": -6.5, "upper_mark_eV": -2.5}}, "shares_within_0.3_eV_of_the_valence_band_top_percent": {"In 5s": 80, "F 2p": 16, "In 5p": 2, "the rest": 1}, "shares_within_0.3_eV_of_the_conduction_band_bottom_percent": {"In 5p": 83, "F 2p": 6, "In 5s": 1, "Si 3p": 1, "the rest": 9}, "shares_of_the_highest_filled_state_percent": {"In 5s": 79, "F 2p": 19, "In 5p": 1, "the rest": 1}, "shares_of_the_lowest_empty_state_percent": {"In 5p": 83, "F 2p": 3, "the rest": 13}}, "ground_state": {"method": "r²SCAN", "program": "our DFT code", "energy_above_hull_meV_per_atom": 19, "magnetic_order": "none"}, "notes_on_the_results": {"notes": ["The remaining notes are on the crystal's structure and ground state.", "The crystal lies 19 meV per atom above another structure of this formula, one built by analogy with a form of In₂TiF₆, in space group Fmmm."]}, "run_times": {"this_property": ["Our DFT code, r²SCAN single point with density of states (9 atoms, 5×5×5 k-mesh, 11×11×11 k-mesh for the density of states): 7 s on 16 vCPUs (AMD EPYC)."]}}